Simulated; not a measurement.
{"formula": "Ba3In2P4", "space_group": "C2/c", "property": "point defect", "of": {"defect": "interstitial H"}, "method": {"name": "HSE06 supercell at one k-point, with the atoms held where r²SCAN+rVV10 left them after a search in PBEsol, and corrected for its size", "program": "VASP 6.6.1, with our DFT code for the band gap and the permittivities, and pydefect 0.10.1 for the correction", "known_error": "Hydrogen's levels were 0.09 eV from measured ones on average in eight semiconductors."}, "notes": ["Charges from +1 to −1 were calculated, in a supercell of 54 atoms whose images lie 10.9 Å apart. There, at one mean-value k-point, away from Γ, VASP relaxed twelve defect structures with PBEsol, and then, with r²SCAN+rVV10, the best at each charge that the defect held. A relaxation stops, often at its first step in the second functional, once it is predicted to gain under 4 meV more in the first or 8 meV in the second, and that gain is counted. One that runs out of steps may have up to 50 meV left. The size correction (after Kumagai and Oba) uses a static permittivity of 16 to 21 by axis.", "Only its likeliest places were calculated, so a lower one may have been missed. Only the nearest neighbours are listed, so longer bonds may be left out.", "The remaining notes are on the crystal's structure and ground state.", "The gap in r²SCAN+rVV10 is typically 20 to 30% too narrow, by our tests."], "caution": "The crystal's structure or ground state is in some doubt; see the notes after the results.", "structure": {"cell": {"a": 14.012, "b": 10.871, "c": 7.07, "beta": 90.14}, "sites": [["Ba", "4e", 0, 0.0989, 0.25], ["Ba", "8f", 0.1225, 0.3705, 0.5438], ["In", "8f", 0.2037, 0.1224, 0.9158], ["P", "8f", 0.1162, 0.3253, 0.027], ["P", "8f", 0.1581, 0.0854, 0.568]], "relaxed_in": "r²SCAN+rVV10", "starting_structure": "a calculated one from the Materials Project"}, "values": {"host_band_gap_eV": 1.82, "stable_charges": [1, -1], "transition_levels": [{"charges": "+1/-1", "above_valence_band_eV": 0.8, "below_conduction_band_eV": 1.02}]}, "ground_state": {"method": "r²SCAN+rVV10", "program": "our DFT code", "energy_above_hull_meV_per_atom": 0, "magnetic_order": "none"}, "notes_on_the_results": {"notes": ["VASP then ran HSE06 on four of the defect's structures and on the perfect cell, with the atoms held. Those are the states that were stable in r²SCAN or might become so, and the hybrid hasn't tested any other charge. The valence-band top is the perfect cell's highest level, moved by r²SCAN's step from its k-point to the true top, and the gap of 1.8 eV is HSE06's by our DFT code.", "As the Fermi level rises through the gap, the defect's charge goes from +1 to −1. (+1/−1) lies 0.80 eV above the valence-band top and 1.02 eV below the conduction-band bottom. It takes more than one electron at once (negative U), and there the charge 0 lies 0.74 eV higher.", "Counting from the valence-band top, the study from r²SCAN+rVV10's energies, in the same gap, has (+1/−1) at 0.71 eV.", "At a charge of +1, it has 1 P at 1.44 Å. At a charge of −1, it has 4 Ba at 2.55 to 2.69 Å and 2 P at 3.07 Å.", "Not every starting structure settled in the search for a distortion that traps a hole at a charge of −1, so a lower state at a charge of 0 may have been missed. In r²SCAN+rVV10 the lowest state at a charge of −1 came from the proton's own structure, and lies 0.92 eV below the best from the other starting structures.", "The remaining notes are on the crystal's structure and ground state.", "Learned potentials relaxed some other structures of this formula and put them higher, and DFT didn't calculate them, so one may still be lower."]}, "run_times": {"this_property": ["Our DFT code, r²SCAN single point (18 atoms, 24 k-points): 9 s on 4 vCPUs (AMD EPYC).", "Our DFT code, r²SCAN single point (18 atoms, 90 k-points): 9 s on 16 vCPUs (AMD EPYC).", "Our DFT code, r²SCAN single point with band energies, 3 runs (18 atoms, 24 k-points): from 9 s (bands at 15 k-points) to 17 s (bands at 58 k-points) on 16 vCPUs (AMD EPYC), summing to 36 s.", "Our DFT code, HSE06 single point with band energies (18 atoms, 30 k-points, bands at 3 k-points): 4.6 min on 32 vCPUs (AMD EPYC).", "Our DFT code, r²SCAN single point with band energies (18 atoms, 36 k-points, bands at 4 k-points): 23 s on 4 vCPUs (AMD EPYC).", "Our DFT code, r²SCAN DFPT Γ-point phonons, permittivity and Born charges with their ground state (18 atoms, 30 k-points, further k-points of its own for the field's response): 2.4 min on 16 vCPUs (AMD EPYC).", "pydefect, finite-size charge corrections, 19 runs: 2 to 4 s each on 4 vCPUs, summing to 44 s.", "Its runs, timed or not, include those on the perfect crystal, and the semilocal search for the defect's structures."]}}